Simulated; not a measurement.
{"formula": "YIrGa5", "space_group": "P4/mmm", "property": "optical response and colour of a metal", "method": {"name": "r²SCAN", "program": "dft", "known_error": "In our tests on 21 metals, its reflectance near 633 nm missed the measured one by 4 percentage points in the median, but by 19 to 28 in copper, TiN and AuAl₂, and in an earlier test by 38 in VN."}, "notes": ["The spectrum is that of independent particles, without local fields or spin–orbit coupling. The free electrons' damping isn't calculated, but taken as 0.1 eV. The transitions between bands are smeared by 0.1 eV, and their lifetimes, which would smooth peaks and dips, are left out.", "A reflectance is a flat surface's at normal incidence, and the colour is that of its mirror reflection in daylight. They and ε are means over polarisations. The film is free-standing and has that mean ε, and the sunlight is AM1.5G. The sphere is far smaller than the wavelength, and a value for a range is a mean over photon energy. The dip is the lowest clear local minimum from 390 to 750 nm, and its place is only rough.", "The lowest plasmon is taken as the first energy at which ε₁ rises through zero with an ε₂ under 2, or under 5 if that zero is sharp. The strongest peak of energy loss can lie far higher. Over 8 eV ε₁ often grazes zero, so the plasmon can be many eV wide, and another zero could have counted. Its energy hasn't been tested against measurement."], "values": {"unscreened_plasma_energy_of_free_electrons_eV": 5.07, "least_unscreened_plasma_energy_over_polarisations_eV": 4.41, "polarisation_of_plasmon_and_onset": "across c", "lowest_plasmon_eV": 14.65, "interband_onset_eV": null, "reflectance_percent": {"450 nm": 52, "550 nm": 56, "633 nm": 56, "650 nm": 55}, "permittivity_at_633_nm": {"ε1": 0.8, "ε2": 22}, "dip_in_reflectance": {"wavelength_nm": 410, "reflectance_percent": 49}, "interband_ε2": {"0.5 eV": 43, "0.75 eV": 37, "1 eV": 33, "1.25 eV": 26, "1.5 eV": 22, "2 eV": 22, "3 eV": 16, "5 eV": 10}, "colour_CIELAB": {"L*": 79, "a*": -1, "b*": 4, "C*": 4}, "sunlight_absorbed_by_an_opaque_piece_percent": 40, "daylight_through_a_10_nm_film_percent": 22, "width_of_hyperbolic_range_eV": 0.0, "absorption_of_a_small_sphere_in_water_um2_per_um3": {"400 to 700 nm": 15, "700 to 1350 nm": 5.3}, "mean_interband_ε2_from_800_to_2500_nm": 31}, "structure": {"cell": {"a": 4.313, "c": 6.814}, "sites": [["Y", "1a", 0, 0, 0], ["Ir", "1b", 0, 0, 0.5], ["Ga", "1c", 0.5, 0.5, 0], ["Ga", "4i", 0, 0.5, 0.3037]], "relaxed_in": "r²SCAN", "starting_structure": "a calculated one from the Open Quantum Materials Database"}, "ground_state": {"method": "r²SCAN", "program": "dft", "energy_above_hull_meV_per_atom": 16, "magnetic_order": "none"}, "notes_on_the_results": {"notes": ["The free electrons' plasma energy is 5.07 eV (5.4 across c and 4.4 along c). The plasmon is given for light polarised across c, where the crystal conducts best. That polarisation's ε₁ first rises through zero at 2.91 eV, but with an ε₂ of 12 that is too damped to count as a plasmon. The lowest zero that is sharp, or has little loss, is the plasmon at 14.65 eV.", "For light polarised across c, the ε₂ of the transitions between bands is already over 1 at 0.3 eV, the lowest energy that is looked at, so no onset is given. A clear window, in which it stays under 1 just above the plasmon, is looked for only where the plasmon lies under 5 eV.", "At 633 nm, by axis, ε is −3.2 + 21i across c and 8.9 + 25i along c. Depending on the polarisation, it reflects 57% across c and 53% along c, a contrast of 4 points.", "The absorption of a small sphere of it in water has no strong, clear peak between 0.5 and 5 eV, but rises to 50 μm² per μm³ by 5 eV. The sphere's plasmon needs ε₁ near −3.5 and a small ε₂.", "From 1.11 eV to 2.61 eV, ε₁ is negative for one polarisation and positive for another, and that is the widest of several such stretches. But to count as hyperbolic it has to be larger in size than ε₂ in both, and no such range is 0.05 eV wide. Within that stretch it comes nearest at 1.44 eV, where ε is −6.3 + 23i across c and 5.5 + 20i along c."]}, "run_times": {"this_property": ["r²SCAN single point with independent-particle optics (7 atoms, 490 k-points, 245-point k-mesh for the optics, 96 bands, k·p interpolation between the k-points): 44 s on 4 vCPUs (AMD EPYC)."]}}